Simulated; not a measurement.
{"formula": "BaIrCuAl5", "space_group": "Imm2", "property": "optical response and colour of a metal", "method": {"name": "r²SCAN", "program": "dft", "known_error": "In our tests on 21 metals, its reflectance near 633 nm missed the measured one by 4 percentage points in the median, but by 19 to 28 in copper, TiN and AuAl₂, and in an earlier test by 38 in VN."}, "notes": ["The spectrum is that of independent particles, without local fields or spin–orbit coupling. The free electrons' damping isn't calculated, but taken as 0.1 eV. The transitions between bands are smeared by 0.1 eV, and their lifetimes, which would smooth peaks and dips, are left out.", "A reflectance is a flat surface's at normal incidence, and the colour is that of its mirror reflection in daylight. They and ε are means over polarisations. The film is free-standing and has that mean ε, and the sunlight is AM1.5G. The sphere is far smaller than the wavelength, and a value for a range is a mean over photon energy.", "The lowest plasmon is taken as the first energy at which ε₁ rises through zero with an ε₂ under 2, or under 5 if that zero is sharp. The strongest peak of energy loss can lie far higher. Over 8 eV ε₁ often grazes zero, so the plasmon can be many eV wide, and another zero could have counted. Its energy hasn't been tested against measurement."], "values": {"unscreened_plasma_energy_of_free_electrons_eV": 4.36, "least_unscreened_plasma_energy_over_polarisations_eV": 3.47, "polarisation_of_plasmon_and_onset": "along a", "lowest_plasmon_eV": 12.9, "interband_onset_eV": null, "reflectance_percent": {"450 nm": 52, "550 nm": 54, "633 nm": 61, "650 nm": 61}, "permittivity_at_633_nm": {"ε1": -6.7, "ε2": 19}, "interband_ε2": {"0.5 eV": 51, "0.75 eV": 41, "1 eV": 34, "1.25 eV": 35, "1.5 eV": 26, "2 eV": 18, "3 eV": 11, "5 eV": 6.4}, "plasmonic_quality_−ε1/ε2_at_633_nm": 0.35, "colour_CIELAB": {"L*": 79, "a*": 4, "b*": 3, "C*": 5}, "sunlight_absorbed_by_an_opaque_piece_percent": 40, "daylight_through_a_10_nm_film_percent": 28, "width_of_hyperbolic_range_eV": 0.0, "absorption_of_a_small_sphere_in_water_um2_per_um3": {"400 to 700 nm": 18, "700 to 1350 nm": 4.8}, "mean_interband_ε2_from_800_to_2500_nm": 36}, "structure": {"cell": {"a": 4.126, "b": 7.247, "c": 10.328}, "sites": [["Ba", "2a", 0, 0, 0], ["Ir", "2b", 0, 0.5, 0.2216], ["Cu", "2b", 0, 0.5, 0.7632], ["Al", "2b", 0, 0.5, 0.9904], ["Al", "4d", 0, 0.1862, 0.6634], ["Al", "4d", 0, 0.1885, 0.3333]], "relaxed_in": "r²SCAN", "starting_structure": "a calculated one from the Open Quantum Materials Database"}, "ground_state": {"method": "r²SCAN", "program": "dft", "energy_above_hull_meV_per_atom": 15, "magnetic_order": "none"}, "notes_on_the_results": {"notes": ["The free electrons' plasma energy is 4.36 eV (5.5 along a, 3.5 along b and 3.8 along c). The plasmon is given for light polarised along a, where the crystal conducts best. With the transitions between bands, the lowest plasmon lies at 12.90 eV, where that polarisation's ε₁ rises through zero and ε₂, with the free electrons' part, is 0.77.", "Up to 8 eV, the mean ε₂ of the transitions between bands has a local peak of 57 at 0.4 eV. For light polarised along a, the ε₂ of the transitions between bands is already over 1 at 0.3 eV, the lowest energy that is looked at, so no onset is given. A clear window, in which it stays under 1 just above the plasmon, is looked for only where the plasmon lies under 5 eV.", "The absorption of a small sphere of it in water has no strong, clear peak between 0.5 and 5 eV, but rises to 83 μm² per μm³ by 5 eV. The sphere's plasmon needs ε₁ near −3.5 and a small ε₂.", "From 2.44 eV to 3.43 eV, ε₁ is negative for one polarisation and positive for another, and that is the widest of several such stretches. But to count as hyperbolic it has to be larger in size than ε₂ in both, and no such range is 0.05 eV wide. Within that stretch it comes nearest at 3.12 eV, where ε is −2.7 + 10i along a, 2.0 + 13i along b and −1.5 + 10i along c."]}, "run_times": {"this_property": ["r²SCAN single point with independent-particle optics (8 atoms, 432 k-points, 216-point k-mesh for the optics, 88 bands, k·p interpolation between the k-points): 86 s on 4 vCPUs (AMD EPYC)."]}}